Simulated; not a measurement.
{"formula": "BaSrNbWO6", "space_group": "F-43m", "property": "effective masses", "method": {"name": "r²SCAN+U without spin–orbit coupling or phonons, as the bare bands' conductivity masses, averaged over each edge's carriers at 300 K", "program": "The DFT code and BoltzTraP2 26.3.1", "known_error": "We have no test on magnets, whose masses depend strongly on the functional and the U."}, "notes": ["The distance to the next band is the least at one k-point, among the states within 0.1 eV of the edge.", "The masses are averaged over magnetic domains.", "Spin–orbit coupling on its heavy atoms can change the masses markedly.", "The moments are held in their order, which a real crystal may have lost at 300 K. Another order, even of nearly the same energy, can halve or double a heavy mass.", "These masses can depend strongly on the U, and with the same U two codes differed by a quarter in one of our tests. Real carriers in such a crystal may hop as small polarons, which are left out.", "The remaining notes are on the crystal's structure and ground state.", "The gap in r²SCAN+U may be too narrow, but a U on Mo or W can also open a gap in a crystal that is really a metal.", "The magnetic orders were compared without spin–orbit coupling, which is strong on W, and can change which is lowest.", "r²SCAN+U can choose the wrong magnetic order, or give one to a crystal that really has none."], "caution": "The crystal's structure or ground state is in some doubt; see the notes after the results.", "values": {"electron_mass_mₑ": 0.69, "electron_density_of_states_mass_mₑ": 1.6, "effective_density_of_conduction_states_at_300_K_per_cm3": 4.9e+19, "distance_to_the_next_conduction_band_of_its_spin_eV": 0.72, "hole_mass_mₑ": 1.4, "hole_density_of_states_mass_mₑ": 2.9, "effective_density_of_valence_states_at_300_K_per_cm3": 1.2e+20, "distance_to_the_next_valence_band_of_its_spin_eV": 0.46}, "structure": {"cell": {"a": 8.157}, "sites": [["Ba", "4a", 0, 0, 0], ["Sr", "4b", 0.5, 0.5, 0.5], ["Nb", "4c", 0.25, 0.25, 0.25], ["W", "4d", 0.75, 0.75, 0.75], ["O", "24g", 0.0058, 0.25, 0.25]], "relaxed_in": "r²SCAN+U (U = 3 eV on W)", "starting_structure": "a calculated one from the Materials Project"}, "ground_state": {"method": "r²SCAN+U", "program": "dft", "energy_above_hull_meV_per_atom": 55, "magnetic_order": "antiferromagnetic"}, "notes_on_the_results": {"notes": ["The magnetic cell is twice as large as the crystal's primitive cell. That folds the bands, so the next band can be the same one, brought from another wavevector.", "The remaining notes are on the crystal's structure and ground state.", "The lowest calculated mixture of competing phases rests on the fitted energy of W, with which that metal's compounds are usually off by 0.1 eV for each of its atoms, and seldom by over 0.3. Alloys and other metal-rich compounds of W are left out in r²SCAN+U, and one of them might lower the mixture."]}, "run_times": {"this_property": ["r²SCAN+U single point with band energies, 6 runs (20 atoms, 150 k-points, spin-polarised): from 17 s (bands at 1 k-point) to 74 s (bands at 320 k-points) on 16 vCPUs (AMD EPYC), summing to 5.0 min.", "BoltzTraP2, band interpolation and Boltzmann transport (20 atoms, 6 bands, 417 irreducible k-points): 4 s on 4 vCPUs (AMD EPYC).", "Together these used 81 vCPU-minutes."]}}